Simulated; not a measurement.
{"formula": "TiVMn2", "space_group": "P4/mmm", "property": "plasma frequency and Fermi velocity", "method": {"name": "r²SCAN", "program": "The DFT code and BoltzTraP2 26.3.1", "known_error": "In our tests on 28 metals, its plasma frequencies missed the measured ones by 13% in the median and were mostly too high, most of all in the magnets Fe and FeSn, at 1.7 and 2.6 times the measured."}, "notes": ["BoltzTraP2 interpolated the bands from 336 irreducible k-points. The sums over the Fermi surface are at 300 K, without spin–orbit coupling. The plasma frequency is Drude's, unscreened. All electrons are taken to have one mean free path λ, which isn't calculated. Correlations that make electrons heavier are left out.", "These are the figures of the magnetic order that is given, and can change much with that order.", "The remaining notes are on the crystal's structure and ground state.", "r²SCAN can give a metal moments that are too large, or that the real one lacks, and can choose the wrong order."], "caution": "The crystal's structure or ground state is in some doubt; see the notes after the results.", "values": {"plasma_frequency_eV": 4.86, "rms_fermi_velocity_1e5_m_per_s": 3.86, "resistivity_times_mean_free_path_1e-16_ohm_m2": 9.38, "lowest_plasma_frequency_eV": 4.75, "highest_plasma_frequency_eV": 5.06, "resistivity_times_mean_free_path_along_best_axis_1e-16_ohm_m2": 8.17, "resistivity_times_mean_free_path_along_worst_axis_1e-16_ohm_m2": 10.1, "spin_polarisation_of_current_percent": -27}, "structure": {"cell": {"a": 4.218, "c": 2.984}, "sites": [["Ti", "1a", 0, 0, 0], ["V", "1c", 0.5, 0.5, 0], ["Mn", "2e", 0, 0.5, 0.5]], "relaxed_in": "r²SCAN", "starting_structure": "a calculated one from the Open Quantum Materials Database"}, "ground_state": {"method": "r²SCAN", "program": "dft", "energy_above_hull_meV_per_atom": 23, "magnetic_order": "ferrimagnetic"}, "notes_on_the_results": {"notes": ["The plasma frequency is 4.75 eV in the ab plane and 5.06 along c, with a root mean square of 4.86.", "The resistivity times λ is 10.1 × 10⁻¹⁶ Ω m² in the ab plane and 8.17 along c, with a harmonic mean of 9.38.", "The mean plasma frequency is 2.94 eV for the majority spin and 3.87 eV for the minority spin, which add in squares. In these sums the two spins have 0.13 and 0.68 states per eV and atom, with root-mean-square velocities of 5.85 and 3.35 × 10⁵ m/s. With one relaxation time, the current's spin polarisation is 27%, in favour of the minority spin.", "The remaining notes are on the crystal's structure and ground state.", "Another structure of this formula, one from OQMD in space group P4/mmm too but with its atoms arranged differently, lies 17 meV per atom below the crystal."]}, "run_times": {"this_property": ["r²SCAN single point with band energies (4 atoms, 3,872 k-points, bands at 140 k-points, spin-polarised): 33 s on 4 vCPUs (Intel Xeon).", "r²SCAN single point with band energies, 2 runs (4 atoms, 3,872 k-points, spin-polarised): 8 s (bands at 320 k-points) and 9 s (bands at 336 k-points) on 16 vCPUs (AMD EPYC).", "BoltzTraP2, band interpolation and Boltzmann transport, 2 runs (4 atoms, 13 bands): 22 s (140 irreducible k-points) and 23 s (336 irreducible k-points) on 4 vCPUs (AMD EPYC).", "Together these used 9.7 vCPU-minutes."]}}